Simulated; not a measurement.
{"formula": "Cs2Ce2HfSe6", "space_group": "C2/m", "property": "electric field gradients and quadrupole couplings", "method": {"name": "r²SCAN+rVV10", "program": "dft", "known_error": "In our tests on 74 crystals, none a known magnet or with a U, 83 quadrupole couplings lay typically 10% from the measured ones, but small ones can be far off, and in four salts with nearly degenerate d orbitals Fe's Mössbauer splittings were mostly 1.6 to 3 times too large."}, "notes": ["The gradients are for atoms at rest. Vzz is the tensor's principal value of largest size. A coupling is the size of eQVzz/h, for the isotope's tabulated quadrupole moment Q (Stone, IAEA, INDC(NDS)-0833, 2021). A site's number counts its element's sites in the structure's order.", "Spin–orbit coupling is left out, which can move the gradients at and beside Ce and Hf. In our tests it moved some heavy elements' by next to nothing, and Bi's in Bi₂Se₃ by over half.", "The gradients are those of the magnetic state, whose order, uneven filling of the orbitals or slight distortion can give a site a gradient or an asymmetry that the structure's symmetry forbids. Where it makes a site's atoms differ, the largest is given. An NQR line leaves out the hyperfine field of that order, which would split it.", "The remaining notes are on the crystal's structure and ground state.", "r²SCAN leaves the 4f electron of trivalent Ce at the Fermi level, which can make an insulator a metal. A partly filled 4f shell has several states in r²SCAN, and a calculation can end in one that is up to 0.1 eV per atom above the lowest.", "Beside the open 4f shell of trivalent Ce, Eu or Yb, the gap in r²SCAN+rVV10 usually opens at the 4f levels, and was 4 to 8 times too narrow in our tests on five oxides.", "r²SCAN+rVV10 can choose the wrong magnetic order, or give one to a crystal that really has none."], "caution": "The crystal's structure or ground state is in some doubt; see the notes after the results.", "structure": {"cell": {"a": 7.307, "b": 12.523, "c": 8.801, "beta": 106.82}, "sites": [["Cs", "4g", 0, 0.1732, 0], ["Ce", "4h", 0, 0.3334, 0.5], ["Hf", "2c", 0, 0, 0.5], ["Se", "4i", 0.2395, 0, 0.3167], ["Se", "8j", 0.2181, 0.1524, 0.6847]], "relaxed_in": "r²SCAN+rVV10", "starting_structure": "a calculated one from the Alexandria database"}, "values": {"sites": {"Cs": {"Vzz_1e21_V_per_m2": -10.8, "asymmetry": 0.21, "Vzz_axis": "at 43° to its shortest bond (to Se)", "isotope": "133Cs", "quadrupole_coupling_size_MHz": 0.892, "highest_NQR_line_MHz": 0.19}, "Ce": {"Vzz_1e21_V_per_m2": null}, "Hf": {"Vzz_1e21_V_per_m2": 1.55, "asymmetry": 0.72, "isotope": "177Hf", "quadrupole_coupling_size_MHz": 126, "highest_NQR_line_MHz": 25.5}, "Se1": {"Vzz_1e21_V_per_m2": 4.47, "asymmetry": 0.22}, "Se2": {"Vzz_1e21_V_per_m2": 4.72, "asymmetry": 0.21}}}, "ground_state": {"method": "r²SCAN+rVV10", "program": "dft", "energy_above_hull_meV_per_atom": 23, "magnetic_order": "antiferromagnetic", "kind_of_order_is_decided_in_this_method": false}, "notes_on_the_results": {"notes": ["In 10²¹ V/m², Vzz comes out as +4.2 (asymmetry 0.06) at Ce. That isn't given as a value, since the f shell may be partly filled, and this calculation can't be relied on for which of its orbitals are filled.", "The remaining notes are on the crystal's structure and ground state.", "The magnetic order is undecided, since the lowest states are too close to rank with confidence.", "The gap depends on the order: in r²SCAN+rVV10 and on the same k-points, another state, with a net moment of 2.0 μB per formula unit, has a gap that is 0.10 eV narrower."]}, "run_times": {"this_property": ["r²SCAN+rVV10 single point with electric field gradients (11 atoms, 100 k-points, spin-polarised): 2.8 min on 16 vCPUs (Intel Xeon)."]}}